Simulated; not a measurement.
{"formula": "BaTa2O6", "space_group": "Pmma", "property": "relaxed structure and formation energy", "method": {"name": "r²SCAN", "program": "dft", "known_error": "On oxides and halides in our tests, it missed measured formation enthalpies by 0.07 eV per atom and volumes by 1% on average. Its competing phases and elements may have used one too. Put on one zero, their energies agreed within 0.13 meV per atom in nine of ten, but about one magnetic run in fifty ended in another state."}, "notes": ["The values with spin–orbit coupling rest on a further run, with no atom moved. All the others leave it out.", "The hull is built from a list of measured and predicted phases of these elements, in the same method. Most of those were relaxed by a learned potential and then loosely by DFT, which in a few left the potential's cell as it was.", "In our tests the cohesive energies of 22 transition metals missed by 0.4 eV per atom on average, and a compound carries its elements' errors in proportion.", "A label such as O1 counts that element's sites, in the structure's order.", "The formation energy is relative to bcc Ba, bcc Ta and O₂ molecules.", "In a wide-gap oxide of Ti, V, Nb, Ta, Mo or W, the gap in r²SCAN is typically 0 to 15% below the measured edge of absorption, by our tests."], "caution": "Some of these results are doubtful; see the notes after them.", "values": {"formation_energy_eV_per_atom": -3.26, "energy_above_hull_meV_per_atom": 24, "cohesive_energy_eV_per_atom": 7.15, "band_gap_eV": 3.07, "gap_is_direct": false, "least_direct_gap_eV": 3.66, "density_g_per_cm3": 7.78, "volume_Å3_per_atom": 14.12, "magnetic_order": "none", "formation_energy_with_spin_orbit_eV_per_atom": -3.256, "band_gap_with_spin_orbit_eV": 3.04, "least_direct_gap_with_spin_orbit_eV": 3.6, "dimensions_of_bonding": 3, "is_polar": false, "nearest_neighbours_Å": {"Ta–O": 1.94, "Ba–O": 2.79}, "neighbours": {"Ba": "14 O (6 at 2.79 to 2.91 and 8 at 3.37 to 3.52 Å) [2 more O at 3.76 Å]", "Ta": "6 O at 1.94 to 2.05 Å [TaO₆ octahedron, angles 80 to 103°]", "O1": "2 Ta at 1.94 Å (180° apart)", "O2": "2 Ta at 1.97 Å (135° apart) and 2 Ba at 2.91 Å", "O3": "2 Ta at 1.96 Å (176° apart) and 1 Ba at 3.37 Å", "O4": "2 Ta at 2.00 and 2.05 Å (100° apart) and 2 Ba at 2.79 Å"}, "shortest_distances_of_other_pairs_Å": {"Ta–Ta": 3.1, "Ba–Ba": 3.92, "Ba–Ta": 3.95}, "lowest_mixture_of_other_formulas": [{"formula": "BaTa4O11", "space_group": "R32", "share_of_atoms": 0.667, "formation_energy_eV_per_atom": -3.197, "structure_is_by_analogy": true}, {"formula": "Ba5Ta4O15", "space_group": "P-3m1", "share_of_atoms": 0.333, "formation_energy_eV_per_atom": -3.315, "structure_is_from": "the Materials Project"}], "energy_above_that_mixture_meV_per_atom": -23}, "measured": ["Measured on BaTa2O6 (orthorhombic): band gap 4.1 eV.", "Measured on BaTa2O6 (tetragonal, P4/mbm): band gap 3.8 eV.", "Measured on BaTa2O6 (hexagonal, P6/mmm): density 7.65 g/cm³ (experimental density)."], "structure": {"cell": {"a": 10.467, "b": 3.922, "c": 6.194}, "sites": [["Ba", "2e", 0.25, 0, 0.1848], ["Ta", "4j", 0.0759, 0.5, 0.7151], ["O", "2b", 0, 0.5, 0], ["O", "2f", 0.25, 0.5, 0.8377], ["O", "4i", 0.0815, 0, 0.7205], ["O", "4j", 0.1083, 0.5, 0.3975]], "relaxed_in": "r²SCAN", "before_relaxation": {"source": "a calculated one from the Open Quantum Materials Database", "space_group": "Pmma", "cell": {"a": 10.469, "b": 3.933, "c": 6.204}, "sites": [["Ba", "2e", 0.25, 0, 0.1857], ["Ta", "4j", 0.0761, 0.5, 0.7148], ["O", "2b", 0, 0.5, 0], ["O", "2f", 0.25, 0.5, 0.842], ["O", "4i", 0.0818, 0, 0.7193], ["O", "4j", 0.1096, 0.5, 0.3963]]}}, "notes_on_the_results": {"notes": ["A learned potential took the relaxation's first steps, and DFT finished it. Its relaxation looked for no distortion of lower symmetry, except any that an order of spins or orbitals brings. A separate calculation of its harmonic phonons, in the same method, gave an imaginary mode. That may mean that the crystal would distort at 0 K. These values are for the structure as given.", "Through its 14 O, Ba shares faces with 4 Ba and 8 Ta, and corners with 4 Ba and 4 Ta. Through its 6 O, Ta shares faces with 4 Ba, an edge with 1 Ta, and corners with 2 Ba and 4 Ta (Ta–O–Ta 135 to 180°).", "The crystal lies 24 meV per atom above another structure of this formula, one built by analogy with a form of BaNb₂O₆, in space group Pbam. That structure has a formation energy of −3.283 eV per atom and 13.9 Å³ per atom, and is listed with 18 atoms in its primitive cell. On its own mesh of k-points, that structure's gap is 3.5 eV in r²SCAN.", "No moments survive from a start with parallel spins.", "The band gap is indirect, from the zone-boundary point k = (0, 0.5, 0) to the zone-boundary point k = (0.5, 0, 0.5). The least direct gap lies at the zone-boundary point k = (0, 0, 0.5). Here k is in the reciprocal axes of the conventional cell."]}, "run_times": {"relaxation_and_ground_state": ["The learned potential PET-MAD, first guess at the structure, which DFT may not use (18 atoms): 12 s on 4 vCPUs (Intel Xeon).", "r²SCAN single point, 3 runs (18 atoms): from 8 s (30 k-points) to 17 s (144 k-points) on 4 vCPUs (AMD EPYC), summing to 41 s.", "r²SCAN relaxation (18 atoms, 40 k-points, 5 steps): 13 s on 4 vCPUs (AMD EPYC).", "r²SCAN single point with band energies (18 atoms, 40 k-points, bands at 79 k-points): 9 s on 16 vCPUs (AMD EPYC).", "r²SCAN single point with band energies, 2 runs (18 atoms, 40 k-points): 11 s (bands at 10 k-points) and 16 s (bands at 39 k-points) on 4 vCPUs (AMD EPYC).", "r²SCAN+SOC single point with band energies (18 atoms, 30 k-points, bands at 13 k-points): 13 s on 16 vCPUs (AMD EPYC).", "Together these used 12 vCPU-minutes."]}}